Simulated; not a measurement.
{"material": "GaN with Ca on 4.17% of the cation sites and Sn on 4.17% of the cation sites, stress-free", "series": ["GaN with 2 Ca on cation sites and 2 X on cation sites, in a cell of 48 formula units, stress-free: the element X changes", "GaN with 2 X on cation sites and 2 Sn on cation sites, in a cell of 48 formula units, stress-free: the element X changes", "GaN with n Ca on cation sites and n Sn on cation sites, in a cell of 48 formula units, stress-free: the number n changes"], "method": "Plane-wave PAW DFT in our DFT code, with static nuclei, in a neutral periodic cell of 48 formula units, Ga44Ca2Sn2N48. Structures were searched with the learned potential PET-MAD, which also proposed the steps, and relaxed on r²SCAN+rVV10's forces at the k-point (¼, ¼, ¼). Values in r²SCAN, PBEsol and LDA are each relaxed again in that functional, on its own lattice, and HSE06's are single points on the r²SCAN+rVV10 structures. Energies, gaps and charges are taken on four k-points that include Γ, after a search for lower electronic states, which also tries spin in the main method, and in the others if the gap is narrow. A gap is between the last filled and the first empty level there, a defect's included. The smooth cutoff is centred at 570 eV, or 510 eV in HSE06. The cell's size and c/a are free, and it keeps its hexagonal shape. The cations are in one fixed quasi-random arrangement. Coordinations are Hoppe's effective ones, with their weighted bond lengths. The dopants' and vacancies' sites aren't searched again in the reversed state, so it can differ in energy. Uniform reversal is a climbing elastic band on which the columns of atoms along c are held in step. The atoms are otherwise free. A barrier is its top over the starting state. That top wasn't tested for a second unstable direction, so a lower way may lie beside it. The polarisation is half the charge that a reversal moves along c, by Berry phases. Those phases, and the images' and the reversed state's energies, are at (¼, ¼, ¼). The steepest slope is the field along c at which the band's own path would run downhill throughout. Nothing is relaxed in a field, so it only estimates the intrinsic coercive field. Real films switch by nuclei and moving walls, at lower fields. The free path holds no atoms, and its barrier depends on the cell's size. It was searched with PET-MAD, on which its way between the saddles rests. The other methods have only the saddle that is highest in the main one.", "known_errors": ["The checks against measurements give mean differences, for r²SCAN+rVV10 unless another method is named. Our marks were set beforehand. A value's is in brackets, and changes between compositions or stresses have to be within 50% of their size, with 80% going the right way.", "The polarisation, against the remanent one of AlScN, AlBN, AlYN, AlGdN, GaScN and ZnMgO films: 7% off on 15 values (mark 10%); the changes are 37% off; 6 of 6 go the right way. This met our marks.", "The steepest slope of a uniform reversal's energy against its polarisation, in stress-free cells, against alloy films' coercive fields: 4.0 times as large on 9 values (mark 50%). This missed our marks. In clamped AlScN it's 6 times. Films switch by nuclei and moving walls.", "That slope's relative changes, against those of coercive fields: the changes are 39% off; 12 of 14 go the right way. This met our marks.", "Barriers have no measured values. Other dopants weren't checked, nor the effects of vacancies.", "VASP's r²SCAN+rVV10 differs by 1% on 6 barriers (of 228 meV per formula unit on average).", "In undoped crystals, on 24 barriers (of 409 meV per formula unit on average), the differences from the RPA are 3% for r²SCAN+rVV10, 4% for r²SCAN, 8% for PBEsol, 4% for LDA and 2% for HSE06.", "The free path is searched twice, the second time harder, and the lower sound one is kept. ", "Our DFT code warns that the Berry phases' mesh is coarse, but 2×2×4 k-points changed 7 polarisations by 0.2% at most.", "Another quasi-random arrangement of the dopants changed 12 uniform barriers by 4% on average, and 19 meV per formula unit at most."], "starting_state": {"r²SCAN+rVV10": {"a_A": 3.214, "c_A": 5.218, "c_over_a": 1.624, "mean_u": 0.3776, "least_and_most_buckling_of_a_column_A": [0.49, 0.69], "volume_per_cation_site_A3": 23.33, "by_element": {"Ga": {"coordination": 4.0, "bond_A": 1.949, "bader_charge_e": 1.66}, "Ca": {"coordination": 4.0, "bond_A": 2.238, "bader_charge_e": 1.44}, "Sn": {"coordination": 4.0, "bond_A": 2.05, "bader_charge_e": 2.04}, "N": {"coordination": 3.9, "bond_A": 1.956, "bader_charge_e": -1.67}}}, "gap_eV": {"r²SCAN+rVV10": 2.02, "HSE06": 2.92}}, "uniform_reversal": {"by the layered hexagonal structure": {"motion": "Each buckled layer flattens, and buckles the other way.", "barrier_meV_per_formula_unit": {"r²SCAN+rVV10": 441.1, "r²SCAN": 447.8, "PBEsol": 419.6, "LDA": 434.9, "HSE06": 445.1}, "polarisation_uC_per_cm2": {"r²SCAN+rVV10": 130.4, "r²SCAN": 129.8, "PBEsol": 130.0, "LDA": 132.7}, "steepest_slope_as_a_field_there_and_back_MV_per_cm": {"r²SCAN+rVV10": [38.5, 38.0], "r²SCAN": [37.4, 37.0], "PBEsol": [36.8, 36.8], "LDA": [38.6, 38.2]}, "reversed_state's_energy_meV_per_formula_unit": {"r²SCAN+rVV10": 2.0, "r²SCAN": 1.9, "PBEsol": 1.9, "LDA": 2.0}, "r²SCAN+rVV10": {"anions'_mean_travel_against_the_cations_A": 1.276, "effective_charge_of_an_anion_over_that_travel_e": -2.98, "images": {"charge_switched_uC_per_cm2": [0.0, 6.4, 17.2, 35.2, 61.6, 94.3, 130.7, 166.1, 198.5, 225.1, 243.1, 254.2, 260.8], "energy_meV_per_formula_unit": [0.0, 21.8, 82.4, 174.7, 291.8, 398.1, 441.7, 399.9, 295.3, 177.4, 84.5, 23.7, 2.0], "largest_force_left_eV_per_A": 0.07}}, "top": {"r²SCAN+rVV10": {"a_A": 3.347, "c_A": 4.701, "c_over_a": 1.405, "mean_u": 0.5002, "least_and_most_buckling_of_a_column_A": [-0.01, 0.0], "volume_per_cation_site_A3": 22.8, "by_element": {"Ga": {"coordination": 3.6, "bond_A": 1.947, "bader_charge_e": 1.7}, "Ca": {"coordination": 4.6, "bond_A": 2.251, "bader_charge_e": 1.42}, "Sn": {"coordination": 4.6, "bond_A": 2.095, "bader_charge_e": 2.15}, "N": {"coordination": 3.5, "bond_A": 1.957, "bader_charge_e": -1.7}}}, "gap_eV": {"r²SCAN+rVV10": 1.62, "HSE06": 2.44}}}}, "lowest_free_path_found": {"search": "PET-MAD relaxed 10 paths, towards 1 reversed state. The one that was kept, by its r²SCAN+rVV10 top, began as the route by the layered hexagonal structure, taken by single columns. It has 18 high summits in PET-MAD, of which r²SCAN+rVV10 refined 1.", "barrier_meV_per_formula_unit": {"r²SCAN+rVV10": 108.8, "r²SCAN": 102.7, "PBEsol": 102.0, "LDA": 109.3, "HSE06": 99.5}, "r²SCAN+rVV10": {"barrier_eV_per_cell": 5.22, "barrier_over_the_lowest_uniform_one": 0.25, "columns_at_the_top": {"under a fifth of the way": 14, "on their way": 1, "over four fifths of the way": 9}}, "top": {"r²SCAN+rVV10": {"a_A": 3.229, "c_A": 5.293, "c_over_a": 1.639, "mean_u": 0.4743, "least_and_most_buckling_of_a_column_A": [-0.69, 0.72], "volume_per_cation_site_A3": 23.9, "by_element": {"Ga": {"coordination": 3.9, "bond_A": 1.945, "bader_charge_e": 1.66}, "Ca": {"coordination": 4.0, "bond_A": 2.246, "bader_charge_e": 1.45}, "Sn": {"coordination": 3.9, "bond_A": 2.048, "bader_charge_e": 2.06}, "N": {"coordination": 3.8, "bond_A": 1.951, "bader_charge_e": -1.67}}}, "gap_eV": {"r²SCAN+rVV10": 1.78, "HSE06": 2.72}}}, "changes": {"from": "GaN, stress-free", "the barrier to uniform reversal by the layered hexagonal structure, in meV per formula unit": {"r²SCAN+rVV10": -49.1, "r²SCAN": -47.6, "PBEsol": -48.5, "LDA": -52.1, "HSE06": -44.6, "methods_agree_on_the_sign": "yes"}, "the barrier on the lowest free path found, in meV per formula unit": {"r²SCAN+rVV10": -17.4, "r²SCAN": -17.3, "PBEsol": -16.5, "LDA": -17.3, "HSE06": -16.9, "methods_agree_on_the_sign": "yes"}, "the polarisation that reverses by the layered hexagonal structure, in μC/cm²": {"r²SCAN+rVV10": -3.8, "r²SCAN": -3.7, "PBEsol": -3.7, "LDA": -3.9, "methods_agree_on_the_sign": "yes"}}, "r²SCAN+rVV10_structure_at_the_top_by_the_layered_hexagonal_structure": {"cell_A": [[10.04, 0.0, 0.0], [0.0, 11.593, 0.0], [0.0, 0.0, 9.402]], "fractional_positions": {"Ga": "0.0022 0.0007 0.9722; 0.1682 0.2487 0.9716; 0.0004 0.1676 0.2154; 0.1640 0.4166 0.2105; 0.9954 0.0013 0.4664; 0.1614 0.2534 0.4669; 0.0001 0.1678 0.7233; 0.1596 0.4159 0.7269; 0.9985 0.5001 0.9704; 0.1641 0.7528 0.9699; 0.0022 0.6653 0.2158; 0.1650 0.9165 0.2245; 0.9926 0.4993 0.4683; 0.1589 0.7480 0.4686; 0.0005 0.6647 0.7232; 0.1625 0.9173 0.7137; 0.3321 0.9993 0.9702; 0.4989 0.2450 0.9627; 0.3337 0.1688 0.2227; 0.5015 0.4122 0.2134; 0.5047 0.2501 0.4763; 0.3299 0.1622 0.7162; 0.3329 0.5008 0.9651; 0.4991 0.7531 0.9614; 0.3305 0.6684 0.2116; 0.4994 0.9193 0.2244; 0.5045 0.7489 0.4782; 0.3268 0.6730 0.7259; 0.5013 0.9181 0.7152; 0.6662 0.9981 0.9698; 0.8329 0.2475 0.9709; 0.6656 0.1655 0.2159; 0.8341 0.4125 0.2142; 0.6728 0.9989 0.4696; 0.8330 0.2475 0.4680; 0.6701 0.1593 0.7231; 0.8389 0.4143 0.7249; 0.6692 0.4994 0.9570; 0.8370 0.7533 0.9643; 0.8353 0.9206 0.2165; 0.6742 0.4988 0.4826; 0.8377 0.7535 0.4750; 0.6730 0.6724 0.7216; 0.8374 0.9196 0.7224", "Ca": "0.3325 0.0015 0.4689; 0.5007 0.4143 0.7243", "Sn": "0.3307 0.5007 0.4716; 0.6679 0.6660 0.2183", "N": "0.9999 0.0031 0.2144; 0.1651 0.2508 0.2129; 0.0001 0.1663 0.4718; 0.1525 0.4164 0.4616; 0.0006 0.0025 0.7243; 0.1661 0.2517 0.7257; 0.9996 0.1676 0.9670; 0.1683 0.4183 0.9759; 0.9973 0.5005 0.2112; 0.1653 0.7480 0.2142; 0.9970 0.6618 0.4736; 0.1444 0.9067 0.4619; 0.9993 0.4992 0.7277; 0.1621 0.7533 0.7245; 0.9987 0.6667 0.9654; 0.1656 0.9165 0.9767; 0.3335 0.0007 0.2116; 0.5008 0.2482 0.2147; 0.3316 0.1912 0.4678; 0.5117 0.4165 0.4616; 0.3291 0.9958 0.7276; 0.5017 0.2266 0.7241; 0.3318 0.1658 0.9716; 0.4982 0.4175 0.9769; 0.3335 0.5008 0.2308; 0.4924 0.7540 0.2152; 0.3327 0.6778 0.4689; 0.5213 0.9073 0.4764; 0.3109 0.5110 0.7072; 0.5017 0.7471 0.7241; 0.3326 0.6664 0.9687; 0.4997 0.9168 0.9631; 0.6666 0.9984 0.2138; 0.8340 0.2479 0.2214; 0.6678 0.1639 0.4647; 0.8336 0.4133 0.4686; 0.6715 0.9959 0.7259; 0.8320 0.2490 0.7176; 0.6683 0.1651 0.9744; 0.8337 0.4134 0.9706; 0.6686 0.4919 0.2137; 0.8432 0.7548 0.2227; 0.6708 0.6643 0.4605; 0.8346 0.9176 0.4672; 0.6886 0.5124 0.7260; 0.8368 0.7542 0.7166; 0.6688 0.6690 0.9791; 0.8350 0.9169 0.9719"}}, "run_times": ["one route's r²SCAN+rVV10 relaxations and elastic bands in our DFT code, with starts and steps from PET-MAD (96 atoms): 701 s on 8 vCPUs (AMD EPYC 9755).", "a search for paths with PET-MAD, and its r²SCAN+rVV10 saddles in our DFT code, 2 runs (96 atoms): 2,117 to 4,945 s each on 16 vCPUs (Intel Xeon 6975P-C, Intel Xeon Platinum 8488C).", "r²SCAN+rVV10 single points in our DFT code, with a search for lower electronic states and Bader charges (96 atoms): 673 s on 8 vCPUs (AMD EPYC 9755).", "the phases, bands and saddle relaxed again in r²SCAN, in our DFT code, with steps from PET-MAD (96 atoms): 856 s on 8 vCPUs (AMD EPYC 9755).", "r²SCAN single points in our DFT code, with a search for lower electronic states (96 atoms): 157 s on 8 vCPUs (AMD EPYC 9755).", "the phases, bands and saddle relaxed again in PBEsol, in our DFT code, with steps from PET-MAD (96 atoms): 601 s on 8 vCPUs (AMD EPYC 9755).", "PBEsol single points in our DFT code, with a search for lower electronic states (96 atoms): 235 s on 8 vCPUs (AMD EPYC 9755).", "the phases, bands and saddle relaxed again in LDA, in our DFT code, with steps from PET-MAD (96 atoms): 461 s on 8 vCPUs (AMD EPYC 9755).", "LDA single points in our DFT code, with a search for lower electronic states (96 atoms): 171 s on 8 vCPUs (AMD EPYC 9755).", "HSE06 single points in our DFT code, with a search for lower electronic states (96 atoms): 59 s on one H100.", "r²SCAN+rVV10 single points in our DFT code, with a search for lower electronic states and Berry phases (96 atoms): 222 s on 8 vCPUs (AMD EPYC 9755).", "r²SCAN single points in our DFT code, with a search for lower electronic states and Berry phases (96 atoms): 210 s on 8 vCPUs (AMD EPYC 9755).", "PBEsol single points in our DFT code, with a search for lower electronic states and Berry phases (96 atoms): 221 s on 8 vCPUs (AMD EPYC 9755).", "LDA single points in our DFT code, with a search for lower electronic states and Berry phases (96 atoms): 128 s on 8 vCPUs (AMD EPYC 9755)."]}